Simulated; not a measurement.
{"material": "amorphous Al₅₂Si₃₅Hf₁₃ oxynitride with 50% N", "nominal_atomic_percent": {"Al": 21.74, "Hf": 5.43, "N": 29.1, "O": 29.1, "Si": 14.63}, "how_its_cells_were_made": "The learned potential PET-MAD-S 1.6 cooled 6 melts of about 100 atoms (starting temperature 3800 to 4200 K) at 84 to 93 K/ps, with its pressure corrected to DFT's, to 45% of their starting temperature, and then to 300 K in a few ps. VASP, in r²SCAN+rVV10 without spin, then relaxed each glass's atoms and volume at 0 K. Springs kept the hot anions from pairing. So fast a quench leaves more disorder than a real glass has, and the composition may really crystallise or unmix.", "cell": "Number 6 of 6. One cell's values scatter about the glass's.", "atoms_in_the_cell": {"Al": 22, "Hf": 6, "N": 30, "O": 30, "Si": 15}, "structure": {"method": "A learned potential's quench, last relaxed in r²SCAN+rVV10 by our DFT code.", "cubic_cell_side_angstrom": 10.523, "positions_angstrom": {"Al": [[1.83, 4.61, 9.36], [2.25, 3.63, 6.84], [0.64, 10.05, 10.47], [8.49, 10.07, 4.08], [8.62, 8.27, 1.24], [5.17, 0.47, 2.1], [4.04, 8.25, 7.33], [9.0, 2.16, 5.82], [0.34, 4.87, 4.74], [2.66, 10.1, 2.37], [3.61, 9.73, 9.99], [8.3, 4.95, 2.15], [7.64, 5.83, 8.44], [2.91, 6.29, 5.92], [7.53, 7.29, 3.32], [5.3, 3.82, 3.13], [7.88, 4.46, 4.99], [0.97, 0.73, 4.9], [4.55, 5.37, 8.62], [1.53, 7.55, 8.89], [5.64, 2.89, 5.69], [2.61, 2.78, 3.78]], "Hf": [[1.17, 1.31, 8.21], [0.57, 7.96, 2.96], [3.7, 0.59, 5.4], [8.51, 1.13, 9.14], [6.26, 10.2, 7.15], [4.94, 2.35, 8.37]], "N": [[2.86, 8.04, 10.08], [5.82, 7.78, 3.85], [7.61, 1.92, 0.34], [4.69, 10.41, 3.72], [3.37, 6.16, 4.06], [3.61, 3.97, 2.33], [1.55, 0.05, 6.57], [7.15, 9.81, 5.31], [3.06, 8.32, 2.52], [8.94, 8.55, 3.11], [6.5, 4.44, 1.56], [1.79, 6.26, 1.62], [9.52, 1.98, 7.55], [2.17, 7.8, 7.02], [4.8, 2.78, 10.44], [4.59, 6.51, 6.87], [8.07, 0.73, 2.75], [4.63, 9.3, 6.0], [1.77, 3.38, 0.36], [7.52, 6.82, 1.44], [5.16, 1.31, 6.54], [0.76, 6.04, 9.51], [9.61, 4.05, 5.85], [4.67, 6.67, 1.5], [6.12, 5.87, 9.53], [9.94, 4.78, 1.25], [5.32, 4.0, 7.32], [5.93, 4.57, 4.74], [9.75, 1.1, 4.55], [1.26, 4.02, 3.25]], "O": [[8.74, 4.44, 8.57], [10.21, 7.54, 1.0], [2.9, 4.91, 7.93], [1.06, 9.22, 4.59], [0.36, 6.51, 4.18], [6.3, 10.09, 1.16], [4.25, 2.62, 4.5], [2.14, 0.06, 9.49], [8.58, 3.42, 3.32], [0.16, 8.84, 9.11], [7.38, 2.66, 5.58], [10.38, 2.12, 1.98], [1.78, 4.94, 5.77], [10.43, 0.97, 9.8], [10.09, 8.54, 6.65], [2.93, 2.29, 7.96], [0.81, 3.58, 8.05], [8.71, 9.88, 0.38], [8.31, 9.86, 8.11], [8.55, 7.31, 8.57], [3.53, 5.02, 10.17], [1.05, 9.8, 1.63], [3.75, 0.13, 1.05], [5.69, 2.18, 2.3], [6.58, 1.17, 8.56], [7.29, 5.71, 6.63], [4.71, 9.43, 8.58], [2.22, 0.96, 3.55], [8.22, 5.76, 3.81], [1.92, 2.36, 5.51]], "Si": [[2.5, 5.25, 2.87], [4.36, 7.28, 3.13], [3.47, 3.67, 0.62], [9.73, 3.73, 7.56], [9.18, 1.92, 3.07], [3.12, 7.31, 1.04], [9.35, 8.58, 8.11], [5.66, 9.28, 4.61], [0.56, 3.54, 1.6], [6.14, 6.04, 0.73], [0.32, 6.07, 0.59], [5.72, 5.39, 6.25], [1.11, 8.94, 6.25], [7.67, 0.41, 1.19], [6.26, 2.86, 0.85]]}}, "density": {"method": "The volume that VASP's r²SCAN+rVV10 gave after the learned potential's quench.", "known_error": "It was 4% from the measured density (root mean square) in 45 oxide glasses and dense films.", "g_per_cm3": 4.26}, "thermal_conductivity": {"method": "Calculated by the harmonic theory of Allen and Feldman, in r²SCAN+rVV10 without spin, by our plane-wave PAW DFT code. That relaxed the cell's atoms again at its volume, to 0.003 eV/Å, and found its force constants by perturbation theory, at 500 eV and Γ. They were interpolated to 4×4×4 wavevectors, with the long-ranged forces of the Born charges. A mode's diffusivity sums its couplings to the others by the heat flux, and we gave that sum's delta function a Gaussian's standard deviation of 1.5 meV, which is four spacings of the lower half of the modes. The modes have Bose–Einstein statistics, and the structure is frozen at every temperature. Anharmonicity, the long free paths of sound waves, any electrons' heat and a film's interfaces are left out.", "known_error": "It usually reads low, and it failed its check on films. For about 55 bulk oxide glasses at room temperature, it gave a median 0.8 of the measured value, and 0.65 to 1.1 for eight in ten. About a quarter of those were measured as diffusivities, which we multiplied by our own heat capacities. For 19 oxide and nitride films the median was 0.8 too, but that range was 0.5 to 1.6, and it predicted the changes between one laboratory's films no better than assuming none. In–Zn and In–Ga–Zn oxides read 0.45 to 0.75, and no oxide of Hf or Zr could be checked. Other temperatures are nearly unchecked, and the cold values can be much lower still, as Si₃N₄'s was at 100 K.", "at_300_k_w_per_m_k": 1.05, "along_x_y_and_z_at_300_k_w_per_m_k": [1.14, 1.01, 0.996], "by_temperature_w_per_m_k": {"100 K": 0.386, "150 K": 0.617, "200 K": 0.801, "250 K": 0.941, "300 K": 1.05, "400 K": 1.19, "500 K": 1.27, "600 K": 1.32}}, "dielectric_response": {"method": "Perturbation theory in r²SCAN+rVV10 by our DFT code, on a shifted 2×2×2 mesh, with the ions' part from the harmonic modes at Γ. One soft mode can dominate that part in a cell.", "known_error": "These weren't themselves checked against measurements. In 356 oxide cells both constants were a median 2% above those of a method in VASP, whose static constant erred by about 25% against measured oxides. That one was 1.6 to 1.8 times too high for five of nine films with much La or Zr, and only 0.4 to 0.6 of the four highest measured constants, those of Nb₂O₅, SrTa₂O₆, LaLuO₃ and a bismuth borate.", "electronic_dielectric_constant": 3.77, "static_dielectric_constant": 10.8, "mean_born_charges_e": {"Al": 2.83, "Hf": 4.4, "N": -2.43, "O": -2.09, "Si": 3.11}}, "run_times": ["r²SCAN+rVV10 relaxation, perturbation theory with a field and Allen–Feldman sums in our DFT code (103 atoms): 473 s on 16 vCPUs (AMD EPYC)."]}